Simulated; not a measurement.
{"formula": "AgInSe2", "space_group": "I-42d", "property": "electric field gradients and quadrupole couplings", "method": {"name": "r²SCAN+rVV10", "program": "dft", "known_error": "In our tests on 74 crystals, 83 quadrupole couplings of various elements lay typically 10% from the measured ones, and within 25% four times in five, though small ones can be far off."}, "notes": ["The gradients are for atoms at rest. Vzz is the tensor's principal value of largest size. A coupling is the size of eQVzz/h, for the isotope's tabulated quadrupole moment Q (Stone, IAEA, INDC(NDS)-0833, 2021).", "Spin–orbit coupling is left out, which can move the gradients at and beside In. In our tests it moved some heavy elements' by next to nothing, and Bi's in Bi₂Se₃ by over half.", "The remaining notes are on the crystal's structure and ground state.", "r²SCAN+rVV10 puts Cu's and Ag's filled d levels too high, so such a compound's gap is typically 0.6 to 1.1 eV too narrow, and can close."], "structure": {"cell": {"a": 6.124, "c": 11.774}, "sites": [["Ag", "4a", 0, 0, 0], ["In", "4b", 0, 0, 0.5], ["Se", "8d", 0.2556, 0.25, 0.125]], "relaxed_in": "r²SCAN+rVV10", "starting_structure": "a measured one from the Crystallography Open Database"}, "values": {"sites": {"Ag": {"Vzz_1e21_V_per_m2": 2.29, "asymmetry": 0.0}, "In": {"Vzz_1e21_V_per_m2": -0.147, "asymmetry": 0.0, "Vzz_axis": "along c", "isotope": "115In", "quadrupole_coupling_size_MHz": 2.74, "highest_NQR_line_MHz": 0.457}, "Se": {"Vzz_1e21_V_per_m2": -16.0, "asymmetry": 0.7}}}, "ground_state": {"method": "r²SCAN+rVV10", "program": "dft", "energy_above_hull_meV_per_atom": 0, "magnetic_order": "none"}, "notes_on_the_results": {"notes": ["By Löwdin's projections, In's p orbital along the axis of Vzz holds 0.52 electrons, and the two across it 0.52 each on average. These counts move charge from anions to cations, so they compare only between sites with like neighbours, and to about 0.03 electron. So small an imbalance says little about the gradient."]}, "run_times": {"this_property": ["r²SCAN+rVV10 single point with electric field gradients (8 atoms, 200 k-points): 20 s on 4 vCPUs (AMD EPYC).", "r²SCAN+rVV10 single point (8 atoms, 200 k-points): 24 s on 4 vCPUs (AMD EPYC).", "Together these used 2.9 vCPU-minutes."]}}